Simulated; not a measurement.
{"formula": "MgIn2Ga2", "space_group": "P4/mbm", "property": "electric field gradients and quadrupole couplings", "method": {"name": "r²SCAN", "program": "dft", "known_error": "In our tests on 74 crystals, 83 quadrupole couplings of various elements lay typically 10% from the measured ones, and within 25% four times in five, though small ones can be far off."}, "notes": ["The gradients are for atoms at rest. Vzz is the tensor's principal value of largest size. A coupling is the size of eQVzz/h, for the isotope's tabulated quadrupole moment Q (Stone, IAEA, INDC(NDS)-0833, 2021).", "Spin–orbit coupling is left out, which can move the gradients at and beside In. In our tests it moved some heavy elements' by next to nothing, and Bi's in Bi₂Se₃ by over half."], "caution": "Some of these results are doubtful; see the notes after them.", "values": {"sites": {"Mg": {"Vzz_1e21_V_per_m2": 1.33, "asymmetry": 0.0, "isotope": "25Mg", "quadrupole_coupling_size_MHz": 6.39, "highest_NQR_line_MHz": 1.92}, "In": {"Vzz_1e21_V_per_m2": -4.1, "asymmetry": 0.79, "isotope": "115In", "quadrupole_coupling_size_MHz": 76.5, "highest_NQR_line_MHz": 12.1}, "Ga": {"Vzz_1e21_V_per_m2": -2.95, "asymmetry": 0.99, "isotope": "69Ga", "quadrupole_coupling_size_MHz": 12.2, "highest_NQR_line_MHz": 7.03}}}, "structure": {"cell": {"a": 7.305, "c": 4.121}, "sites": [["Mg", "2a", 0, 0, 0], ["In", "4h", 0.1802, 0.6802, 0.5], ["Ga", "4g", 0.3756, 0.8756, 0]], "relaxed_in": "r²SCAN", "starting_structure": "a calculated one from the Alexandria database"}, "ground_state": {"method": "r²SCAN", "program": "dft", "energy_above_hull_meV_per_atom": 98, "magnetic_order": "none"}, "notes_on_the_results": {"notes": ["At Ga, a coarser mesh of k-points changes the gradient by 6%.", "By Löwdin's projections, Ga's p orbital along the axis of Vzz holds 0.76 electrons, and the two across it 0.77 each on average. These counts move charge from anions to cations, so they compare only between sites with like neighbours, and to about 0.03 electron. In our tests an imbalance of under 0.2 electron followed the gradient poorly.", "At Mg and In, a coarser mesh of k-points may change the gradient by up to a quarter, or by 0.04 × 10²¹ V/m² where it is small.", "Where the asymmetry is near 1, Vzz's sign and axis say little."]}, "run_times": {"this_property": ["r²SCAN single point with electric field gradients, 2 runs (10 atoms): 11 s (1,792 k-points) and 11 s (882 k-points) on 16 vCPUs (AMD EPYC).", "r²SCAN single point (10 atoms, 384 k-points): 32 s on 4 vCPUs (Intel Xeon).", "Together these used 8.0 vCPU-minutes."]}}